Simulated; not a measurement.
{"formula": "PbOsBr6", "space_group": "C2/c", "property": "orbital make-up of the electronic states", "method": {"name": "r²SCAN+rVV10, with Löwdin's projections of the states", "program": "our DFT code", "known_error": "In our tests on 61 crystals, our DFT code and VASP agreed within 0.05 eV on a centre and 1 point on a share nine times in ten, but another choice of orbitals often changes a share by 10 to 60% of itself, and typically moves a centre by 0.1 eV, or by 0.3 for an early metal's d and 0.7 for a metal's p."}, "notes": ["Our DFT code projects the states on free atoms' orbitals, made orthogonal by Löwdin's method, and our own script averages over energy, so counts and shares are approximate.", "A shell's centre is the mean energy of the middle 80% of its filled states, over all its element's atoms, and its marks are the means around their 10% and 90% points. Its count includes its share of the bonds, so a formally empty shell has one too.", "Energies are from the valence-band top, and states are counted down to −12 eV, or −17 for Pb 6s, Pb 6p and Br 4p. A shell may have gaps between its marks, so its centre is a mean and needn't be a level. Weight in a distant band can pull a mark far out, and the centre too.", "The shares of the highest filled and the lowest empty state are means over any states that are degenerate with them. Those within 0.3 eV can differ, since a flatter band nearby can outweigh that state.", "The rest of the states lies in shells that aren't named, such as most elements' outer s, or in no orbital, as between the atoms. Most metals' empty p shells aren't projected on, so their neighbours' counts and shares take in part of that weight.", "These states are calculated without spin–orbit coupling, which would split Br 4p, Os 5d and Pb 6p.", "The remaining notes are on the crystal's structure and ground state.", "Without a U, the gap in r²SCAN+rVV10 of a compound with moments on an open d shell can be several times too narrow.", "The magnetic orders were compared without spin–orbit coupling, which is strong on Os, and can change which is lowest.", "r²SCAN+rVV10 can choose the wrong magnetic order, or give one to a crystal that really has none."], "caution": "The crystal's structure or ground state is in some doubt; see the notes after the results.", "values": {"filled_shells": {"Pb 6s": {"electrons_per_atom": 2.0, "centre_eV": -7.57, "lower_mark_eV": -8.3, "upper_mark_eV": -2.7}, "Pb 6p": {"electrons_per_atom": 1.4, "centre_eV": null, "lower_mark_eV": null, "upper_mark_eV": -1.2}, "Os 5d": {"electrons_per_atom": 6.3, "centre_eV": -3.09, "lower_mark_eV": -5.0, "upper_mark_eV": -0.3}, "Br 4p": {"electrons_per_atom": 5.3, "centre_eV": -2.78, "lower_mark_eV": -5.0, "upper_mark_eV": -1.1}}, "shares_within_0.3_eV_of_the_valence_band_top_percent": {"Os 5d": 60, "Br 4p": 33, "Pb 6p": 4, "Pb 6s": 1, "the rest": 1}, "shares_within_0.3_eV_of_the_conduction_band_bottom_percent": {"Os 5d": 65, "Br 4p": 31, "Pb 6p": 2, "the rest": 2}, "shares_of_the_highest_filled_state_percent": {"Os 5d": 63, "Br 4p": 32, "Pb 6p": 4, "the rest": 1}, "shares_of_the_lowest_empty_state_percent": {"Os 5d": 67, "Br 4p": 28, "Pb 6p": 3, "Pb 6s": 1, "the rest": 2}}, "structure": {"cell": {"a": 9.954, "b": 8.431, "c": 11.024, "beta": 84.52}, "sites": [["Pb", "4e", 0, 0.0122, 0.25], ["Os", "4c", 0.25, 0.25, 0], ["Br", "8f", 0.0264, 0.332, 0.0894], ["Br", "8f", 0.1767, 0.2814, 0.7903], ["Br", "8f", 0.1786, 0.0337, 0.5033]], "relaxed_in": "r²SCAN+rVV10", "starting_structure": "a calculated one from the Alexandria database"}, "ground_state": {"method": "r²SCAN+rVV10", "program": "our DFT code", "energy_above_hull_meV_per_atom": 6, "magnetic_order": "antiferromagnetic"}, "notes_on_the_results": {"notes": ["Part of Pb 6p lies far down, among the s bands, which pull its lower mark down to −15.0 eV, and can pull its centre too, which comes out at −4.52 eV, so neither is given as a value.", "The remaining notes are on the crystal's structure and ground state.", "The crystal's relaxation moved far from the starting structure.", "The ground state's band edges weren't searched for again with spin–orbit coupling, so its gap with that may be too wide."]}, "run_times": {"this_property": ["Our DFT code, r²SCAN+rVV10 single point with density of states (32 atoms, 36 k-points, 210-point k-mesh for the density of states, spin-polarised): 98 s on 16 vCPUs (AMD EPYC)."]}}